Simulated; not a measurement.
{"formula": "LaYZn2Ge2", "space_group": "P6_3/mmc", "property": "electric field gradients and quadrupole couplings", "method": {"name": "r²SCAN", "program": "dft", "known_error": "In our tests on 74 crystals, 83 quadrupole couplings of various elements lay typically 10% from the measured ones, and within 25% four times in five, though small ones can be far off."}, "notes": ["The gradients are for atoms at rest. Vzz is the tensor's principal value of largest size. A coupling is the size of eQVzz/h, for the isotope's tabulated quadrupole moment Q (Stone, IAEA, INDC(NDS)-0833, 2021)."], "caution": "Some of these results are doubtful; see the notes after them.", "values": {"sites": {"La": {"Vzz_1e21_V_per_m2": 5.66, "asymmetry": 0.0, "Vzz_axis": "along c", "isotope": "139La", "quadrupole_coupling_size_MHz": 28.2, "highest_NQR_line_MHz": 6.04}, "Y": {"Vzz_1e21_V_per_m2": null}, "Zn": {"Vzz_1e21_V_per_m2": 2.87, "asymmetry": 0.0, "isotope": "67Zn", "quadrupole_coupling_size_MHz": 8.46, "highest_NQR_line_MHz": 2.54}, "Ge": {"Vzz_1e21_V_per_m2": -2.73, "asymmetry": 0.0, "isotope": "73Ge", "quadrupole_coupling_size_MHz": 12.9, "highest_NQR_line_MHz": 2.15}}}, "structure": {"cell": {"a": 4.233, "c": 16.752}, "sites": [["La", "2b", 0, 0, 0.25], ["Y", "2a", 0, 0, 0], ["Zn", "4f", "1/3", "2/3", 0.132], ["Ge", "4f", "1/3", "2/3", 0.6112]], "relaxed_in": "r²SCAN", "starting_structure": "a calculated one from the Open Quantum Materials Database"}, "ground_state": {"method": "r²SCAN", "program": "dft", "energy_above_hull_meV_per_atom": 33, "magnetic_order": "none"}, "notes_on_the_results": {"notes": ["In 10²¹ V/m², Vzz comes out as −0.03 (asymmetry 0.00) at Y. That isn't given as a value, since it changes much with the k-points.", "At Zn and Ge, a coarser mesh of k-points may change the gradient by up to a quarter, or by 0.04 × 10²¹ V/m² where it is small.", "The remaining notes are on the crystal's structure and ground state.", "The crystal lies 33 meV per atom above another structure of this formula, one from OQMD in space group P6_3/mmc too but with its atoms arranged differently."]}, "run_times": {"this_property": ["r²SCAN single point with electric field gradients (12 atoms, 900 k-points): 9 s on 16 vCPUs (AMD EPYC).", "r²SCAN single point with electric field gradients (12 atoms, 432 k-points): 21 s on 4 vCPUs (AMD EPYC).", "Together these used 3.8 vCPU-minutes."]}}